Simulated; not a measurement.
{"formula": "Y2CrO6", "space_group": "I-42m", "property": "effective masses", "method": {"name": "r²SCAN without spin–orbit coupling or phonons, as the bare bands' conductivity masses, averaged over each edge's carriers at 300 K", "program": "The DFT code and BoltzTraP2 26.3.1", "known_error": "We have no test on bands as narrow as its holes', whose masses depend strongly on the functional, and whose real carriers often hop as small polarons, while in our tests the electrons' masses of 12 semiconductors were 8% off HSE06's."}, "notes": ["A carrier's mass is the harmonic mean over directions.", "The distance to the next band is the least at one k-point, among the states within 0.1 eV of the edge.", "Values are capped at 50 mₑ. A heavier mass is only rough, and the interpolation's noise can make it far too light.", "Coordinates of k are in the reciprocal axes of the conventional cell.", "The remaining notes are on the crystal's structure and ground state.", "In a chromate or an alkali metal's vanadate, the gap in r²SCAN can be too wide, as four were by 15 to 23% in our tests."], "caution": "The crystal's structure or ground state is in some doubt; see the notes after the results.", "values": {"electron_mass_mₑ": 2.0, "electron_masses_by_direction_mₑ": {"in the ab plane": 1.7, "along c": 3.5}, "electron_density_of_states_mass_mₑ": 2.0, "effective_density_of_conduction_states_at_300_K_per_cm3": 7.1e+19, "conduction_bottom_at": "Γ", "distance_to_the_next_conduction_band_eV": 0.0, "hole_mass_mₑ": 3.3, "hole_masses_by_direction_mₑ": {"in the ab plane": 2.2, "along c": "over 50"}, "hole_density_of_states_mass_mₑ": 5.5, "effective_density_of_valence_states_at_300_K_per_cm3": 3.3e+20, "valence_top_at": "zone-boundary point k = (0.5, 0.5, 0)", "distance_to_the_next_valence_band_eV": 0.06}, "structure": {"cell": {"a": 4.058, "c": 14.784}, "sites": [["Y", "4e", 0, 0, 0.3192], ["Cr", "2a", 0, 0, 0], ["O", "4d", 0, 0.5, 0.25], ["O", "8i", 0.2285, 0.2285, 0.0661]], "relaxed_in": "r²SCAN", "starting_structure": "a calculated one, made by putting other elements into a structure from the Materials Project or the Crystallography Open Database and relaxing it with the learned potential PET-OMat"}, "ground_state": {"method": "r²SCAN", "program": "dft", "energy_above_hull_meV_per_atom": 8, "magnetic_order": "none"}, "notes_on_the_results": {"notes": ["Holes, whose edge lies at the zone-boundary point k = (0.5, 0.5, 0): 2.20 mₑ in the ab plane and 150 along c, with a harmonic mean of 3.28. Their density-of-states mass, with all bands and valleys, is 5.54 mₑ. At the edge's own wavevector, the next band lies 0.11 eV lower. Among the states within 0.1 eV of the edge, that vertical distance falls to about 0.06 eV.", "The remaining notes are on the crystal's structure and ground state.", "The crystal lies 8 meV per atom above another structure of this formula, one built by analogy with a form of La₂CrO₆, in space group C2/c."]}, "run_times": {"this_property": ["r²SCAN single point with band energies, 2 runs (9 atoms, 72 k-points): 7 s (bands at 1 k-point) and 9 s (bands at 48 k-points) on 4 vCPUs (AMD EPYC).", "r²SCAN single point with band energies, 4 runs (9 atoms, 72 k-points): from 9 s (bands at 250 k-points) to 12 s (bands at 252 k-points) on 16 vCPUs (AMD EPYC), summing to 41 s.", "BoltzTraP2, band interpolation and Boltzmann transport (9 atoms, 6 bands, 510 irreducible k-points): 8 s on 4 vCPUs (AMD EPYC).", "Together these used 13 vCPU-minutes."]}}